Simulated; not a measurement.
{"formula": "C6H8CuN6O8", "space_group": "P2_1/c", "property": "refractive index and optical absorption", "method": {"name": "r²SCAN+rVV10 by independent particles, moved to HSE06's gap, without excitons, local fields, phonons or spin–orbit coupling", "program": "dft", "known_error": "We have no test on magnets, and in our tests on 54 other crystals with direct gaps over 1.2 eV, it missed the refractive index measured below the gap by 3% on average."}, "notes": ["In a magnet one shift for all transitions is crude, and those within an ion's own shell, which colour many such crystals, are missing. Local fields, which are strong in a molecule or a molecular ion, would lower the index most along its bonds, and can halve the birefringence, though they hardly changed a carbonate's.", "The onsets share the error of HSE06's gap. In our tests on nine magnetic oxides of copper, HSE06's gap was always wider than the measured one, by 1.4 eV on average.", "Coordinates of k are in the reciprocal axes of the conventional cell.", "The remaining notes are on the crystal's structure and ground state.", "Without a U, the gap in r²SCAN+rVV10 of a compound with moments on an open d shell can be several times too narrow.", "r²SCAN+rVV10 can choose the wrong magnetic order, or give one to a crystal that really has none."], "caution": "Some of these results are doubtful; see the notes after them.", "structure": {"cell": {"a": 6.84, "b": 12.2, "c": 6.786, "beta": 115.55}, "sites": [["Cu", "2a", 0, 0, 0], ["C", "4e", 0.1917, 0.1293, 0.7828], ["C", "4e", 0.2141, 0.5762, 0.2439], ["C", "4e", 0.3027, 0.0335, 0.7515], ["O", "4e", 0.0399, 0.1206, 0.8429], ["O", "4e", 0.088, 0.598, 0.3325], ["O", "4e", 0.3923, 0.0358, 0.2635], ["O", "4e", 0.4498, 0.6384, 0.8091], ["N", "4e", 0.2421, 0.2303, 0.7478], ["N", "4e", 0.2546, 0.6568, 0.1362], ["N", "4e", 0.4904, 0.0456, 0.7224], ["H", "4e", 0.1474, 0.2075, 0.2561], ["H", "4e", 0.1871, 0.7311, 0.1338], ["H", "4e", 0.3383, 0.6449, 0.0458], ["H", "4e", 0.3543, 0.2417, 0.6904]], "relaxed_in": "r²SCAN+rVV10", "starting_structure": "a measured one from the Crystallography Open Database"}, "values": {"refractive_index_at_long_wavelengths": 1.81, "electronic_permittivity": 3.26, "refractive_index_at_589_nm": 1.85, "refractive_index_at_589_nm_by_polarisation": {"at 41° from c": 1.54, "along b": 1.92, "at 15° from a": 2.05}, "birefringence_at_long_wavelengths": 0.456, "birefringence_at_589_nm": 0.511, "abbe_number": 23, "onset_of_direct_absorption_at_1_per_μm_eV": 3.89, "onset_above_band_gap_eV": 0.15, "onset_of_direct_absorption_at_10_per_μm_eV": 4.63, "direct_absorption_at_589_nm_per_μm": 0, "efficiency_of_an_ideal_solar_cell_0.5_μm_thick_by_direct_absorption_percent": 0.1}, "ground_state": {"method": "r²SCAN+rVV10", "program": "dft", "energy_above_hull_meV_per_atom": 306, "magnetic_order": "ferromagnetic", "kind_of_order_is_decided_in_this_method": false}, "notes_on_the_results": {"notes": ["Every transition is moved up by 1.77 eV, which makes the least direct gap 3.83 eV, as in HSE06. The band gap in HSE06 is 3.73 eV, and without phonons nothing is absorbed between the two.", "The transition across r²SCAN+rVV10's least direct gap, at a point near k = (0.37, 0, −0.17), is weak: its Kane energy 2|p|²/m is 0.02 eV, as a mean over polarisations. That is summed over the 2 transitions within about 0.03 eV of the lowest. The first transition at that point whose mean Kane energy is 1 eV or more lies 1.33 eV higher.", "Some polarisation reaches 1 per μm at 3.86 eV, but from 4.07 to 4.45 eV none does, and only at 4.59 eV do they all. The first polarisation lies at 3° from a and the last along b, 90° apart. In between, the strongest absorption falls back to 0.08 per μm, at 4.12 eV.", "Up to 11 eV, the mean ε₂, smoothed by 0.1 eV, has peaks of 4.4 at 5.1 eV, 6.1 at 6.8 eV and 1.2 at 9.9 eV.", "A weaker band lies below the main absorption, and the onset at 1 per μm may be either's.", "The remaining notes are on the crystal's structure and ground state.", "Its volume ends 5% smaller than in the measured structure from which it began. The calculation leaves out thermal and zero-point expansion.", "The magnetic order is undecided, since the lowest states are too close to rank with confidence."]}, "run_times": {"this_property": ["HSE06 single point with band energies (58 atoms, 18 k-points, bands at 11 k-points, spin-polarised): 2.1 min on 32 vCPUs (Intel Xeon).", "r²SCAN+rVV10 single point with independent-particle optics (58 atoms, 90 k-points, 261 bands, k·p interpolation between the k-points, spin-polarised): 3.5 min on 16 vCPUs (Intel Xeon).", "r²SCAN+rVV10 single point with independent-particle optics (58 atoms, 90 k-points, 1 k-point for the optics, 74 empty bands, spin-polarised): 2.3 min on 16 vCPUs (Intel Xeon).", "Together these used 2.7 vCPU-hours."]}}